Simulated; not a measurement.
{"formula": "Nb", "space_group": "Im-3m", "property": "the elastic constants, and the bulk, shear and Young's moduli", "method": {"name": "small strains, starting from the crystal as relaxed in r²SCAN+D3", "program": "our DFT code", "run_in": "r²SCAN+D3", "as_run": ["Our DFT code strained the relaxed crystal, in r²SCAN+D3."], "in_general": "The cell is strained slightly along each independent direction, its atoms are relaxed, and the elastic constants are read from the stresses, in the ground state's own method and magnetic order. The moduli are Hill's means for a dense polycrystal at 0 K. They say how a perfect crystal gives at first, and nothing of when it yields or breaks. Our DFT code, VASP or ABINIT gives the forces and stresses, and our own scripts fit the constants to them. Outside our DFT code they also relax the atoms, and they correct VASP's stress for its cutoff."}, "notes": ["Our DFT code strained the relaxed crystal, in r²SCAN+D3."], "caution": "Some of these results are doubtful; see the notes after them.", "values": {"bulk_modulus_in_GPa": 182, "shear_modulus_in_GPa": 25, "Young's_modulus_in_GPa": 72}, "structure": {"cell": {"a": 3.282}, "sites": [["Nb", "2a", 0, 0, 0]], "relaxed_in": "r²SCAN+D3", "starting_structure": "a measured one from the Crystallography Open Database"}, "notes_on_the_results": {"notes": ["Elastic constants in GPa (atoms relaxed under strains of about 2%): C₁₁ = 262, C₁₂ = 141, C₄₄ = 12.8.", "A polycrystal, by Hill's mean: bulk modulus 182 GPa, shear modulus 25.3 GPa, Young's modulus 72.4 GPa, Poisson's ratio 0.43. The crystal is so anisotropic that the mean is only a rough guide, since Reuss's and Voigt's bounds put the shear modulus between 18.7 and 31.9 GPa."]}, "run_times": {"this_calculation": ["Our DFT code, r²SCAN+D3 relaxation in a fixed cell for the elastic constants, 2 runs (1 atom, 29×29×29 k-mesh, 1 step): 4 to 5 s each on 16 vCPUs (AMD EPYC)."]}}